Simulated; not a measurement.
{"formula": "Ba3CaSi2", "space_group": "Ibam", "property": "point defect", "of": {"defect": "N on Si's site"}, "method": {"name": "r²SCAN supercell at one k-point, searched from several starting structures in PBEsol, corrected for its size, and set against HSE06's band edges", "program": "VASP 6.6.1, with our DFT code for the band edges and the permittivity, and pydefect 0.10.1 for the correction"}, "notes": ["Charges from +1 to −3 were calculated, in a supercell of 48 atoms whose images lie 10.6 Å apart. There, at one mean-value k-point, away from Γ, VASP relaxed 20 defect structures with PBEsol, and then, with r²SCAN, the best at each charge that the defect held. A relaxation stops, often at its first step in the second functional, once it is predicted to gain under 4 meV more in the first or 8 meV in the second, and that gain is counted. One that runs out of steps may have up to 50 meV left. The size correction (after Kumagai and Oba) uses a static permittivity of 21 to 63 by axis, from our DFT code's perturbation theory with r²SCAN. That functional gives this crystal a direct gap of only 0.15 eV, so the permittivity is a rough one, from a coarse k-mesh that avoids the points of high symmetry.", "N₂ is taken as no richer than at 1000 K and 1 bar, and all else is at 0 K."], "caution": "Some of these results are doubtful; see the notes after them.", "values": {"host_band_gap_eV": 0.34, "stable_charges": [0], "further_charges_may_be_stable": true, "transition_levels": [], "formation_energy_with_fermi_level_at_valence_band_top_eV": {"+1": 1.43, "0": 1.38, "-1": 2.26, "-2": 3.0}, "formation_energy_with_fermi_level_in_mid_gap_eV": 1.38, "growth_for_these_energies": {"favours_the_defect": "most", "chemical_potentials_from_elements_at_0_K_eV": {"N": -2.26, "Si": -1.34}, "in_equilibrium_with": ["the phases into which the crystal would decompose, in its place", "elemental Ba", "solid Ba₂Si from the Materials Project", "solid BaCaSi from the Materials Project", "solid Ca₅Si₂N₆ from the Materials Project"]}, "unpaired_electrons": {"0": 1}}, "structure": {"cell": {"a": 7.693, "b": 16.066, "c": 7.276}, "sites": [["Ba", "4a", 0, 0, 0.25], ["Ba", "8j", 0.204, 0.313, 0], ["Ca", "4b", 0.5, 0, 0.25], ["Si", "8j", 0.2225, 0.6131, 0]], "relaxed_in": "r²SCAN", "starting_structure": "a calculated one from the Alexandria database"}, "ground_state": {"method": "r²SCAN", "program": "our DFT code", "energy_above_hull_meV_per_atom": 44, "magnetic_order": "none"}, "notes_on_the_results": {"notes": ["Aligned by the mean electrostatic potential, HSE06's valence-band top lies 0.18 eV below r²SCAN's, and its conduction-band bottom 0.03 eV above r²SCAN's, whose gap is 0.13 eV with the supercell's settings. Unless it is said below, a deep level stays put while those edges move, so its depth changes by that edge's shift.", "The defect is neutral at every Fermi level, with no level in the gap. No positive state was found to be stable in the gap (though the crossing (+1/0) lies only 0.05 eV inside the valence band).", "At a charge of 0, with one unpaired electron and 53% of the atoms' spin on one N and two Ba, it has 2 Ca at 2.32 Å and 3 Ba at 2.64 Å, where Si had 2 Ca at 3.09 Å and 6 Ba at 3.26 to 3.83 Å (of which 4 Ba are now 4.92 to 5.42 Å away), and lies 2.1 Å off the site.", "At a charge of +1 it or the atoms near it can rearrange, but the best such structure that was found misses being stable by 0.05 eV where it comes nearest: it has 2 Ca at 2.42 Å and 3 Ba at 2.86 to 3.17 Å, where Si had 2 Ca at 3.09 Å and 6 Ba at 3.26 to 3.83 Å (of which 3 Ba are now 4.21 to 4.40 Å away), and lies 0.7 Å off the site, and one Ba atom has moved 0.8 Å towards the defect's site.", "These energies put the crystal 44 meV per atom above its competing phases of other formulas, so it is taken as level with them, which narrows the chemical potentials' range or fixes them.", "With the Fermi level at the valence-band top, the formation energy is 4.01 eV at a charge of −3. By these runs that charge is never stable, and in a larger cell the defect may not keep it.", "In our runs such a defect very seldom keeps an odd electron at every Fermi level, so another stable charge and its level may well have been missed. At a charge of 0 it has moved so far that it is really an interstitial beside a vacancy. Only the nearest neighbours are listed, so longer bonds may be left out.", "The remaining notes are on the crystal's structure and ground state.", "In r²SCAN, a gap as narrow as this crystal's is often half the real one, or less."], "on_the_method": {"known_error": "Twenty donors' levels were 0.15 eV from measured ones on average, but the seven deeper than 0.1 eV were 0.4 off and the worst 1.4; formation energies were 0.5 eV off for Schottky and Frenkel pairs, nearly all in halides, and a like calculation of neutral oxygen vacancies was 0.8 eV off."}}, "run_times": {"this_property": ["Our DFT code, r²SCAN single point, 2 runs (12 atoms): 5 s (24 k-points) and 9 s (96 k-points) on 4 vCPUs (AMD EPYC).", "Our DFT code, HSE06 single point with band energies, 3 runs (12 atoms, 32 k-points): from 2.4 min to 3.3 min (both of those: bands at 4 k-points) on 16 vCPUs, summing to 8.3 min.", "Our DFT code, r²SCAN single point with band energies (12 atoms, 48 k-points, bands at 4 k-points): 17 s on 4 vCPUs (Intel Xeon).", "Our DFT code, r²SCAN DFPT permittivity and Born charges with their ground state (12 atoms, 16 k-points): 2.3 min on 16 vCPUs (AMD EPYC).", "Our DFT code, r²SCAN DFPT Γ-point phonons with their ground state (12 atoms, 16 k-points): 9.3 min on 16 vCPUs (Intel Xeon).", "pydefect, finite-size charge corrections, 22 runs: 2 to 3 s each on 4 vCPUs (AMD EPYC), summing to 53 s.", "Its runs, timed or not, include those on the perfect crystal, and any on an element, but not those behind its hull of competing phases."]}}